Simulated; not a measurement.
{"formula": "La6IrGe2", "space_group": "P-62m", "property": "optical response and colour of a metal", "method": {"name": "r²SCAN", "program": "dft", "known_error": "In our tests on 21 metals, its reflectance near 633 nm missed the measured one by 4 percentage points in the median, but by 19 to 28 in copper, TiN and AuAl₂, and in an earlier test by 38 in VN."}, "notes": ["The spectrum is that of independent particles, without local fields or spin–orbit coupling. The free electrons' damping isn't calculated, but taken as 0.1 eV. The transitions between bands are smeared by 0.1 eV, and their lifetimes, which would smooth peaks and dips, are left out.", "A reflectance is a flat surface's at normal incidence, and the colour is that of its mirror reflection in daylight. They and ε are means over polarisations. The film is free-standing and has that mean ε, and the sunlight is AM1.5G. The sphere is far smaller than the wavelength, and a value for a range is a mean over photon energy. The dip is the lowest clear local minimum from 390 to 750 nm, and its place is only rough.", "r²SCAN misplaces the f levels of La, so the transitions from or to them are unreliable.", "The lowest plasmon is taken as the first energy at which ε₁ rises through zero with an ε₂ under 2, or under 5 if that zero is sharp. The strongest peak of energy loss can lie far higher. Over 8 eV ε₁ often grazes zero, so the plasmon can be many eV wide, and another zero could have counted. Its energy hasn't been tested against measurement."], "structure": {"cell": {"a": 8.146, "c": 4.506}, "sites": [["La", "3f", 0.4304, 0, 0], ["La", "3g", 0.7599, 0, 0.5], ["Ir", "1a", 0, 0, 0], ["Ge", "2d", "1/3", "2/3", 0.5]], "relaxed_in": "r²SCAN", "starting_structure": "a calculated one from the Open Quantum Materials Database"}, "values": {"unscreened_plasma_energy_of_free_electrons_eV": 2.34, "polarisation_of_plasmon_and_onset": "none, as they are those of the mean ε", "lowest_plasmon_eV": 11.68, "interband_onset_eV": null, "reflectance_percent": {"450 nm": 47, "550 nm": 50, "633 nm": 53, "650 nm": 54}, "permittivity_at_633_nm": {"ε1": -1.4, "ε2": 17}, "dip_in_reflectance": {"wavelength_nm": 500, "reflectance_percent": 45}, "interband_ε2": {"0.5 eV": 77, "0.75 eV": 62, "1 eV": 42, "1.25 eV": 27, "1.5 eV": 20, "2 eV": 16, "3 eV": 15, "5 eV": 6.7}, "plasmonic_quality_−ε1/ε2_at_633_nm": 0.09, "colour_CIELAB": {"L*": 76, "a*": 3, "b*": 2, "C*": 4}, "sunlight_absorbed_by_an_opaque_piece_percent": 43, "daylight_through_a_10_nm_film_percent": 29, "width_of_hyperbolic_range_eV": 0.0, "absorption_of_a_small_sphere_in_water_um2_per_um3": {"400 to 700 nm": 16, "700 to 1350 nm": 5.9}, "mean_interband_ε2_from_800_to_2500_nm": 44}, "ground_state": {"method": "r²SCAN", "program": "dft", "energy_above_hull_meV_per_atom": 66, "magnetic_order": "none"}, "notes_on_the_results": {"notes": ["The free electrons' plasma energy is 2.34 eV (2.4 across c and 2.3 along c). The mean ε₁ first rises through zero at 0.41 eV, but with an ε₂ of 86 that is too damped to count as a plasmon. The lowest zero that is sharp, or has little loss, is the plasmon at 11.68 eV.", "The mean ε₂ of the transitions between bands is already over 1 at 0.3 eV, the lowest energy that is looked at, so no onset is given. A clear window, in which it stays under 1 just above the plasmon, is looked for only where the plasmon lies under 5 eV.", "The absorption of a small sphere of it in water has no strong, clear peak between 0.5 and 5 eV, but rises to 78 μm² per μm³ by 5 eV. The sphere's plasmon needs ε₁ near −3.5 and a small ε₂.", "From 2.82 eV to 3.30 eV, ε₁ is negative for one polarisation and positive for another, and that is the widest of several such stretches. But to count as hyperbolic it has to be larger in size than ε₂ in both, and no such range is 0.05 eV wide. Within that stretch it comes nearest at 2.97 eV, where ε is −2.3 + 16i across c and 2.2 + 14i along c."]}, "run_times": {"this_property": ["r²SCAN single point with independent-particle optics (9 atoms, 270 k-points, 206 bands, k·p interpolation between the k-points): 2.8 min on 4 vCPUs (AMD EPYC)."]}}